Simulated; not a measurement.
{"formula": "Sr2CaWO6", "space_group": "Fm-3m", "property": "effective masses", "method": {"name": "r²SCAN without spin–orbit coupling or phonons, as the bare bands' conductivity masses, averaged over each edge's carriers at 300 K", "program": "The DFT code and BoltzTraP2 26.3.1", "known_error": "In our tests against HSE06 with spin–orbit coupling, r²SCAN's mean masses were 8% off for the electrons of 12 semiconductors and 13% off for the holes of nine, which were mostly too light."}, "notes": ["The distance to the next band is the least at one k-point, among the states within 0.1 eV of the edge.", "Spin–orbit coupling on its heavy atoms can change the masses markedly.", "The remaining notes are on the crystal's structure and ground state.", "In a wide-gap oxide of Ti, V, Nb, Ta, Mo or W, the gap in r²SCAN is typically 0 to 15% below the measured edge of absorption, by our tests."], "structure": {"cell": {"a": 8.262}, "sites": [["Sr", "8c", 0.25, 0.25, 0.25], ["Ca", "4a", 0, 0, 0], ["W", "4b", 0.5, 0.5, 0.5], ["O", "24e", 0.2687, 0, 0]], "relaxed_in": "r²SCAN", "starting_structure": "a calculated one from the Materials Project"}, "values": {"electron_mass_mₑ": 0.91, "electron_density_of_states_mass_mₑ": 2.9, "effective_density_of_conduction_states_at_300_K_per_cm3": 1.3e+20, "conduction_bottom_at": "X", "distance_to_the_next_conduction_band_eV": 0.49, "hole_mass_mₑ": 2.4, "hole_density_of_states_mass_mₑ": 6.7, "effective_density_of_valence_states_at_300_K_per_cm3": 4.3e+20, "valence_top_at": "Γ", "distance_to_the_next_valence_band_eV": 0.0}, "ground_state": {"method": "r²SCAN", "program": "dft", "energy_above_hull_meV_per_atom": 68, "magnetic_order": "none"}, "notes_on_the_results": {"notes": ["Three bands meet at the valence top.", "The remaining notes are on the crystal's structure and ground state.", "The crystal lies 68 meV per atom above another structure of this formula, a measured one (COD 2104688) in space group P2_1/c."]}, "run_times": {"this_property": ["r²SCAN single point with band energies, 3 runs (10 atoms, 4×4×4 k-mesh): from 5 s (bands at 20 k-points) to 11 s (bands at 108 k-points) on 4 vCPUs (AMD EPYC), summing to 21 s.", "r²SCAN single point with band energies, 3 runs (10 atoms, 4×4×4 k-mesh): from 8 s (bands at 181 k-points) to 14 s (bands at 320 k-points) on 16 vCPUs (AMD EPYC), summing to 33 s.", "BoltzTraP2, band interpolation and Boltzmann transport (10 atoms, 9 bands, 285 irreducible k-points): 6 s on 4 vCPUs (AMD EPYC).", "Together these used 11 vCPU-minutes."]}}